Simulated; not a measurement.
{"formula": "LiN3", "space_group": "C2/m", "property": "vacancy", "of": {"defect": "Li vacancy", "charge": 0}, "method": {"name": "r²SCAN supercell, relaxed in a fixed cell", "program": "dft", "known_error": "In 25 pure metals the vacancy's energy was 0.3 eV from the measured one on average and up to 1.1 eV off, and five vacancies other than O's in compounds with a gap were 0.2 to 1.1 eV too low; no alloy or metallic compound was checked, and of magnetic compounds only two oxides, whose O vacancies were 0.3 and 0.9 eV too high."}, "notes": ["It is in a supercell of 96 atoms that repeats every 10.6 Å.", "In the compound the chemical potential of Li is at most its element's, and wherever it is lower, the vacancy costs less by as much.", "Only the neutral defect was calculated, though in a crystal with a gap a charged one may cost less.", "The remaining notes are on the crystal's structure and ground state.", "r²SCAN makes azides too stable beside N₂. So an azide can seem stable though the real one would release energy by giving off N₂.", "The gap in r²SCAN is typically 20 to 30% too narrow, by our tests."], "values": {"formation_energy_with_its_atom_put_in_its_element_eV": 2.44, "the_same_with_no_atom_moved_eV": 4.63, "element_as": "bcc Li (space group Im-3m)", "change_of_net_moment_muB": 1.0}, "structure": {"cell": {"a": 5.541, "b": 3.296, "c": 4.849, "beta": 105.03}, "sites": [["Li", "2a", 0, 0, 0], ["N", "2d", 0, 0.5, 0.5], ["N", "4i", 0.3849, 0, 0.2605]], "relaxed_in": "r²SCAN", "starting_structure": "a calculated one from the Materials Project"}, "ground_state": {"method": "r²SCAN", "program": "dft", "energy_above_hull_meV_per_atom": 52, "magnetic_order": "none"}, "notes_on_the_results": {"notes": ["Relaxing moves the nearest atoms: 6 N by between 0.97 Å inwards and 0.43 Å outwards. That counts only the distance from the site, and the whole move is up to 1.50 Å. The distances that shorten by 0.4 Å or more, to under 3.6 Å, are 1 N–N from 3.06 to 1.12 Å, 1 Li–N from 3.95 to 3.14 Å, 1 Li–N from 3.95 to 3.47 Å, 1 N–N from 3.22 to 2.81 Å, 1 N–N from 3.50 to 3.00 Å, 1 N–N from 4.10 to 3.00 Å and 8 more, which may include new bonds. One further N atom moves by 0.6 Å.", "The crystal's gap in r²SCAN is 4.14 eV, and the vacancy leaves 1.0 electrons in it, about 3.1 eV above the valence band, and 4.0 empty states in it, about 3.6 eV above the valence band. Further empty levels lie down to about 0.3 eV under the conduction band.", "A learned potential (PET-OMat) gave DFT its first guess. It also pushed the atoms around this vacancy to look for other minima, and the lowest that it reached in that way led DFT to the form that counts. Such a search can miss a still lower one. Also relaxed: the same site from its first guess, 1.83 eV higher (its largest move is N's 0.19 Å)."]}, "run_times": {"this_property": ["The learned potential PET-OMat, relaxations of a supercell with a vacancy (95 atoms, 1 defect position): 5.3 min on 16 vCPUs (AMD EPYC).", "r²SCAN relaxation in a fixed cell, 4 runs (9 k-points): from 14 s (95 atoms, 6 steps) to 90 s (95 atoms, spin-polarised, 11 steps) on 16 vCPUs (AMD EPYC), summing to 3.0 min.", "r²SCAN single point, 7 runs (95 atoms, spin-polarised): from 18 s to 66 s (both of those: 9 k-points) on 16 vCPUs (AMD EPYC), summing to 4.5 min.", "r²SCAN single point, 2 runs (4 atoms): 4 s (216 k-points) and 5 s (432 k-points) on 4 vCPUs (AMD EPYC).", "Together these used 3.4 vCPU-hours.", "Its runs, timed or not, include those on the perfect crystal, but not any shared ones behind its element's energy."]}}